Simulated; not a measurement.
{"formula": "CePrGeBr2", "space_group": "P3m1", "property": "Bader charges", "method": {"name": "r²SCAN+rVV10, with Bader's analysis of the density", "program": "our DFT code", "known_error": "In our tests on ten compounds of lanthanides with 4f in the core, our DFT code's charge on the lanthanide was 0.03 to 0.08 e higher than VASP's, and no other element's differed by more."}, "notes": ["A Bader charge is not an oxidation state: in a salt it's usually smaller, and in an alloy it also counts how the atoms share the space.", "Our own script averages the atoms' charges, and gives any maximum of the density on a bond between two like atoms of a non-metal or metalloid to those atoms.", "The remaining notes are on the crystal's structure and ground state.", "Pr is calculated as trivalent, with its 4f electrons held in the core, so their moment and levels are left out. Its PAW file is pslibrary's, regenerated with an added f projector that was set by agreement with VASP.", "r²SCAN leaves the 4f electron of trivalent Ce at the Fermi level, which can make an insulator a metal. A partly filled 4f shell has several states in r²SCAN, and a calculation can end in one that is up to 0.1 eV per atom above the lowest.", "Beside the open 4f shell of trivalent Ce, Eu or Yb, the gap in r²SCAN+rVV10 usually opens at the 4f levels, and was 4 to 8 times too narrow in our tests on five oxides.", "r²SCAN+rVV10 can choose the wrong magnetic order, or give one to a crystal that really has none."], "caution": "The crystal's structure or ground state is in some doubt; see the notes after the results.", "structure": {"cell": {"a": 4.331, "c": 9.897}, "sites": [["Ce", "1a", 0, 0, 0], ["Pr", "1b", "1/3", "2/3", 0.3403], ["Ge", "1c", "2/3", "1/3", 0.1694], ["Br", "1a", 0, 0, 0.52], ["Br", "1b", "1/3", "2/3", 0.8229]], "relaxed_in": "r²SCAN+rVV10", "starting_structure": "a calculated one from the Open Quantum Materials Database"}, "values": {"mean_charges_e": {"Ce": 1.65, "Pr": 1.7, "Ge": -1.87, "Br": -0.74}, "mean_basin_volumes_Å3": {"Ce": 22.7, "Pr": 22.3, "Ge": 35.8, "Br": 39.4}}, "ground_state": {"method": "r²SCAN+rVV10", "program": "our DFT code", "energy_above_hull_meV_per_atom": 0, "magnetic_order_without_the_4f_moments_of_Pr": "antiferromagnetic", "kind_of_order_is_decided_in_this_method": false}, "notes_on_the_results": {"notes": ["The remaining notes are on the crystal's structure and ground state.", "The magnetic order is undecided, since the lowest states are too close to rank with confidence.", "An earlier run with moments ended about 56 meV per atom below the ground state that is given, in a state of the electrons that the final runs didn't find again. So the crystal's energy is probably too high by about that, and the differences between its magnetic orders are in doubt."]}, "run_times": {"this_property": ["Our DFT code, r²SCAN+rVV10 single point with Bader charges (10 atoms, 135 k-points, spin-polarised): 56 s on 16 vCPUs (AMD EPYC)."]}}